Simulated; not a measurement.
{"formula": "Zr3Pd4Bi2Sb2", "space_group": "I-42m", "property": "infrared spectrum", "method": {"name": "r²SCAN, from the harmonic vibrations at Γ and the Born charges", "program": "dft", "known_error": "In our tests of r²SCAN on 200 measured infrared and Raman lines of 41 crystals, half of the frequencies were within 1.6% and nine in ten within 7%, soft ones worst, but no intensity was compared with a measurement."}, "notes": ["By symmetry, the optical modes are 3A1 + 2B1, seen in Raman spectra alone; 5B2 + 9E, seen in both Raman and infrared spectra; and 2A2, seen in neither.", "Only a few kinds of bond are examined in naming a mode's motion, so it may also stretch others.", "The lines are at their harmonic, transverse frequencies. Stability away from Γ wasn't calculated. Intensities are areas, averaged over directions and for a mole of the formula as it's written. A relative one has the largest as 100, and is null where symmetry forbids the line. Brackets give the direction of the field that is absorbed. Only the main shares of the kinetic energy are given.", "The values leave out spin–orbit coupling."], "caution": "The crystal's structure or ground state is in some doubt; see the notes after the results.", "values": {"infrared_active_lines": 14, "strongest_line_cm-1": 190, "its_intensity_km_per_mol": 515, "total_intensity_km_per_mol": 1582, "highest_polar_longitudinal_frequency_cm-1": 213, "lines": [{"frequency_cm-1": 76, "symmetry": "A1", "relative_intensity": null, "raman_active": true, "kinetic_energy": "Bi 84%, Pd 16%"}, {"frequency_cm-1": 83, "symmetry": "E (⊥ c)", "relative_intensity": 0, "raman_active": true, "kinetic_energy": "Bi 49%, Pd 29%, Sb 21%"}, {"frequency_cm-1": 92, "symmetry": "E (⊥ c)", "relative_intensity": 1, "raman_active": true, "kinetic_energy": "Bi 46%, Pd 23%, Sb 23%"}, {"frequency_cm-1": 100, "symmetry": "B2 (∥ c)", "relative_intensity": 0, "raman_active": true, "kinetic_energy": "Bi 56%, Zr 23%, Sb 19%"}, {"frequency_cm-1": 106, "symmetry": "E (⊥ c)", "relative_intensity": 7, "raman_active": true, "kinetic_energy": "Sb 46%, Pd 31%"}, {"frequency_cm-1": 107, "symmetry": "A2", "relative_intensity": null, "raman_active": false, "kinetic_energy": "Pd 57%, Sb 43%"}, {"frequency_cm-1": 126, "symmetry": "B1", "relative_intensity": null, "raman_active": true, "kinetic_energy": "Pd 85%", "motion": "stretches Pd–Sb"}, {"frequency_cm-1": 130, "symmetry": "E (⊥ c)", "relative_intensity": 4, "raman_active": true, "kinetic_energy": "Zr 48%, Pd 21%, Sb 18%"}, {"frequency_cm-1": 138, "symmetry": "E (⊥ c)", "relative_intensity": 0, "raman_active": true, "kinetic_energy": "Pd 41%, Zr 31%, Sb 27%", "motion": "stretches Pd–Sb"}, {"frequency_cm-1": 145, "symmetry": "B2 (∥ c)", "relative_intensity": 2, "raman_active": true, "kinetic_energy": "Pd 71%, Zr 24%", "motion": "stretches Pd–Bi"}, {"frequency_cm-1": 153, "symmetry": "A1", "relative_intensity": null, "raman_active": true, "kinetic_energy": "Pd 98%", "motion": "stretches Pd–Bi and Pd–Sb"}, {"frequency_cm-1": 163, "symmetry": "E (⊥ c)", "relative_intensity": 4, "raman_active": true, "kinetic_energy": "Pd 37%, Sb 29%, Bi 23%", "motion": "stretches Pd–Bi and Pd–Sb"}, {"frequency_cm-1": 164, "symmetry": "B2 (∥ c)", "relative_intensity": 16, "raman_active": true, "kinetic_energy": "Pd 55%, Sb 30%", "motion": "stretches Pd–Sb and Pd–Bi"}, {"frequency_cm-1": 175, "symmetry": "A1", "relative_intensity": null, "raman_active": true, "kinetic_energy": "Pd 87%", "motion": "stretches Pd–Bi"}, {"frequency_cm-1": 180, "symmetry": "A2", "relative_intensity": null, "raman_active": false, "kinetic_energy": "Sb 57%, Pd 43%", "motion": "stretches Pd–Sb"}, {"frequency_cm-1": 180, "symmetry": "B1", "relative_intensity": null, "raman_active": true, "kinetic_energy": "Zr 85%"}, {"frequency_cm-1": 190, "symmetry": "E (⊥ c)", "relative_intensity": 100, "raman_active": true, "kinetic_energy": "Zr 54%, Pd 35%"}, {"frequency_cm-1": 191, "symmetry": "B2 (∥ c)", "relative_intensity": 68, "raman_active": true, "kinetic_energy": "Zr 64%, Sb 19%, Pd 16%"}, {"frequency_cm-1": 194, "symmetry": "E (⊥ c)", "relative_intensity": 38, "raman_active": true, "kinetic_energy": "Zr 63%, Pd 20%, Bi 16%"}, {"frequency_cm-1": 204, "symmetry": "B2 (∥ c)", "relative_intensity": 14, "raman_active": true, "kinetic_energy": "Zr 62%, Pd 25%"}, {"frequency_cm-1": 208, "symmetry": "E (⊥ c)", "relative_intensity": 52, "raman_active": true, "kinetic_energy": "Zr 52%, Pd 32%"}]}, "structure": {"cell": {"a": 6.44, "c": 12.498}, "sites": [["Zr", "2a", 0, 0, 0], ["Zr", "4d", 0, 0.5, 0.25], ["Pd", "8i", 0.2362, 0.2362, 0.1255], ["Bi", "4e", 0, 0, 0.2669], ["Sb", "4c", 0, 0.5, 0]], "relaxed_in": "r²SCAN", "starting_structure": "a calculated one from the Open Quantum Materials Database"}, "ground_state": {"method": "r²SCAN", "program": "dft", "energy_above_hull_meV_per_atom": 10, "magnetic_order": "none"}, "notes_on_the_results": {"notes": ["The Born charges, as means over directions and each element's atoms, are 2.74 for Zr, −2.67 for Pd, 0.95 for Bi and 0.29 for Sb. A line's dipole needn't follow from the mean Born charges, since their principal values run from 2.14 to 3.32 for Zr, from 0.65 to 1.35 for Bi and from −0.14 to 0.93 for Sb.", "The remaining notes are on the crystal's structure and ground state.", "Without spin–orbit coupling, a narrow gap in r²SCAN of a compound of Sb, Te, Hg or Tl can be too wide as well as too narrow."]}, "run_times": {"this_property": ["r²SCAN DFPT Γ-point phonons, permittivity and Born charges with their ground state (11 atoms, 5×5×5 k-mesh, further k-points of its own for the field's response): 62 s on 16 vCPUs (AMD EPYC)."]}}